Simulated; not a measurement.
{"formula": "LaMgRhGe2", "space_group": "I-4m2", "property": "plasma frequency and Fermi velocity", "method": {"name": "r²SCAN", "program": "The DFT code and BoltzTraP2 26.3.1", "known_error": "In our tests on 28 metals, its plasma frequencies missed the measured ones by 13% in the median and were mostly too high, most of all in the magnets Fe and FeSn, at 1.7 and 2.6 times the measured."}, "notes": ["BoltzTraP2 interpolated the bands from 187 irreducible k-points. The sums over the Fermi surface are at 300 K, without spin–orbit coupling. The plasma frequency is Drude's, unscreened. All electrons are taken to have one mean free path λ, which isn't calculated. Correlations that make electrons heavier are left out."], "values": {"plasma_frequency_eV": 3.3, "rms_fermi_velocity_1e5_m_per_s": 4.86, "resistivity_times_mean_free_path_1e-16_ohm_m2": 22.4, "lowest_plasma_frequency_eV": 3.16, "highest_plasma_frequency_eV": 3.37, "resistivity_times_mean_free_path_along_best_axis_1e-16_ohm_m2": 22.3, "resistivity_times_mean_free_path_along_worst_axis_1e-16_ohm_m2": 22.5}, "structure": {"cell": {"a": 4.207, "c": 11.185}, "sites": [["La", "2a", 0, 0, 0], ["Mg", "2c", 0, 0.5, 0.25], ["Rh", "2d", 0, 0.5, 0.75], ["Ge", "4e", 0, 0, 0.3859]], "relaxed_in": "r²SCAN", "starting_structure": "a calculated one from the Open Quantum Materials Database"}, "ground_state": {"method": "r²SCAN", "program": "dft", "energy_above_hull_meV_per_atom": 28, "magnetic_order": "none"}, "notes_on_the_results": {"notes": ["The plasma frequency is 3.37 eV in the ab plane and 3.16 along c, with a root mean square of 3.30. On their own k-mesh, these sums have 0.35 states per eV and atom at the Fermi level.", "The resistivity times λ is 22.5 × 10⁻¹⁶ Ω m² in the ab plane and 22.3 along c, with a harmonic mean of 22.4."]}, "run_times": {"this_property": ["r²SCAN single point with band energies, 3 runs (5 atoms, 512 k-points): from 11 s (bands at 89 k-points) to 28 s (bands at 320 k-points) on 4 vCPUs (AMD EPYC), summing to 54 s.", "BoltzTraP2, band interpolation and Boltzmann transport, 2 runs (5 atoms, 3 bands): 5 s (89 irreducible k-points) and 5 s (187 irreducible k-points) on 4 vCPUs (AMD EPYC).", "Together these used 4.3 vCPU-minutes."]}}